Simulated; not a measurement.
{"formula": "C22H32CoN2O10", "space_group": "P1", "property": "effective masses", "method": {"name": "r²SCAN+rVV10 without spin–orbit coupling or phonons, as the bare bands' conductivity masses, averaged over each edge's carriers at 300 K", "program": "The DFT code and BoltzTraP2 26.3.1"}, "notes": ["A carrier's mass is the harmonic mean over directions.", "The distance to the next band is the least at one k-point, among the states within 0.1 eV of the edge.", "A density-of-states mass is that of one band with both spins which would hold as many carriers.", "The moments are held in their order, which a real crystal may have lost at 300 K. Another order, even of nearly the same energy, can halve or double a heavy mass.", "Values are capped at 50 mₑ. A heavier mass is only rough, and the interpolation's noise can make it far too light.", "Coordinates of k are in the reciprocal axes of the conventional cell.", "The remaining notes are on the crystal's structure and ground state.", "Without a U, the gap in r²SCAN+rVV10 of a compound with moments on an open d shell can be several times too narrow.", "r²SCAN+rVV10 can choose the wrong magnetic order, or give one to a crystal that really has none."], "caution": "Some of these results are doubtful; see the notes after them.", "structure": {"cell": {"a": 7.038, "b": 7.329, "c": 11.218, "alpha": 85.43, "beta": 75.92, "gamma": 85.77}, "sites": [["N", "1a", -0.01, -0.0002, 0.0001], ["N", "1a", 0.1714, 0.2119, 0.2982], ["H", "1a", -0.017, 0.2536, 0.9006], ["H", "1a", 0.0896, 0.7446, 0.5975], ["H", "1a", 0.0592, 0.0644, 0.8069], ["H", "1a", 0.1066, 0.1483, 0.4918], ["H", "1a", 0.0997, 0.4726, 0.3751], ["H", "1a", 0.1336, 0.8504, 0.3899], ["H", "1a", 0.1277, 0.785, 0.8847], ["H", "1a", 0.1385, 0.3586, 0.7044], ["H", "1a", 0.2504, 0.4756, 0.2249], ["H", "1a", 0.2807, 0.3704, 0.9927], ["H", "1a", 0.3652, 0.0249, 0.8922], ["H", "1a", 0.3872, 0.5762, 0.4261], ["H", "1a", 0.4096, 0.0239, 0.3075], ["H", "1a", 0.4211, 0.2381, 0.3698], ["H", "1a", 0.3751, 0.8791, 0.6661], ["H", "1a", 0.4693, 0.2215, 0.2075], ["H", "1a", 0.4205, 0.7433, 0.2222], ["H", "1a", 0.5112, 0.7045, 0.8283], ["H", "1a", 0.5516, 0.523, 0.039], ["H", "1a", 0.6186, 0.6621, 0.2545], ["H", "1a", 0.5946, 0.9812, 0.4676], ["H", "1a", 0.6695, 0.2008, 0.8207], ["H", "1a", 0.6917, 0.5026, 0.4735], ["H", "1a", 0.7155, 0.9229, 0.1081], ["H", "1a", 0.7439, 0.4381, 0.0807], ["H", "1a", 0.7131, 0.1427, 0.0287], ["H", "1a", 0.731, 0.941, 0.9471], ["H", "1a", 0.801, 0.5744, 0.88], ["H", "1a", 0.8598, 0.3537, 0.629], ["H", "1a", 0.9072, 0.8121, 0.2808], ["H", "1a", 0.9024, 0.2155, 0.4289], ["H", "1a", 0.9585, 0.7154, 0.0184], ["Co", "1a", 0.0867, 0.0981, 0.1497], ["C", "1a", -0.0018, 0.939, 0.4044], ["C", "1a", 0.0427, 0.1359, 0.413], ["C", "1a", 0.071, 0.1238, 0.8916], ["C", "1a", 0.0741, 0.8105, 0.9823], ["C", "1a", 0.1256, 0.4106, 0.2866], ["C", "1a", 0.2344, 0.7539, 0.0484], ["C", "1a", 0.2829, 0.1571, 0.888], ["C", "1a", 0.2968, 0.3513, 0.689], ["C", "1a", 0.3805, 0.1716, 0.2962], ["C", "1a", 0.3915, 0.2651, 0.7752], ["C", "1a", 0.4052, 0.4353, 0.5799], ["C", "1a", 0.5327, 0.8525, 0.6515], ["C", "1a", 0.5955, 0.267, 0.7535], ["C", "1a", 0.6089, 0.433, 0.557], ["C", "1a", 0.6078, 0.7584, 0.7441], ["C", "1a", 0.6547, 0.91, 0.5397], ["C", "1a", 0.7018, 0.3507, 0.6452], ["C", "1a", 0.7741, 0.002, 0.0221], ["C", "1a", 0.8102, 0.7199, 0.7239], ["C", "1a", 0.8568, 0.873, 0.5209], ["C", "1a", 0.9337, 0.7805, 0.613], ["C", "1a", 0.9516, 0.4542, 0.2306], ["O", "1a", 0.2748, 0.8628, 0.1201], ["O", "1a", 0.2855, 0.2357, 0.0024], ["O", "1a", 0.3033, 0.5163, 0.5004], ["O", "1a", 0.3159, 0.5975, 0.0304], ["O", "1a", 0.4789, 0.6903, 0.2886], ["O", "1a", 0.6878, 0.4764, 0.0106], ["O", "1a", 0.8693, 0.612, 0.2391], ["O", "1a", 0.8959, 0.62, 0.8045], ["O", "1a", 0.8994, 0.3308, 0.1741], ["O", "1a", 0.9187, 0.9412, 0.2978]], "relaxed_in": "r²SCAN+rVV10", "starting_structure": "a measured one from the Crystallography Open Database"}, "values": {"electron_mass_mₑ": "over 50", "electron_masses_by_direction_mₑ": {"along b": "over 50", "at 14° from [10−1]": "over 50", "at 14° from [101]": "over 50"}, "electron_density_of_states_mass_mₑ": 14, "effective_density_of_conduction_states_at_300_K_per_cm3": 1.3e+21, "conduction_bottom_at": "zone-boundary point k = (0.5, 0.5, 0.5)", "distance_to_the_next_conduction_band_of_its_spin_eV": 1.23, "distance_to_the_conduction_bottom_of_the_other_spin_eV": 1.58, "hole_mass_mₑ": "over 50", "hole_masses_by_direction_mₑ": {"at 5° from the normal to the ac plane": "over 50", "at 5° from a": "over 50", "at 4° from the normal to the ab plane": "over 50"}, "hole_density_of_states_mass_mₑ": 13, "effective_density_of_valence_states_at_300_K_per_cm3": 1.2e+21, "valence_top_at": "zone-boundary point k = (0.5, 0, 0)", "distance_to_the_next_valence_band_of_its_spin_eV": 0.1, "distance_to_the_valence_top_of_the_other_spin_eV": 0.04}, "ground_state": {"method": "r²SCAN+rVV10", "program": "dft", "energy_above_hull_meV_per_atom": 148, "magnetic_order": "ferromagnetic", "kind_of_order_is_decided_in_this_method": false}, "notes_on_the_results": {"notes": ["Electrons, whose edge lies at the zone-boundary point k = (0.5, 0.5, 0.5): 160 mₑ along b, 5200 at 14° from [10−1] and 10000 at 14° from [101], with a harmonic mean of 450. Their density-of-states mass, that of one band with both spins which would hold as many carriers as all their valleys do, is 14.2 mₑ. At the edge's own wavevector, the next band of its spin lies 1.24 eV higher. Among the states within 0.1 eV of the edge, that vertical distance falls to about 1.23 eV. The other spin's edge lies about 1.58 eV higher.", "Holes, whose edge lies at the zone-boundary point k = (0.5, 0, 0): 81 mₑ at 5° from the normal to the ac plane, 240 at 5° from a and 950 at 4° from the normal to the ab plane, with a harmonic mean of 170. Their density-of-states mass, that of one band with both spins which would hold as many carriers as all their valleys do, is 13.1 mₑ. At the edge's own wavevector, the next band of its spin lies 0.14 eV lower. Among the states within 0.1 eV of the edge, that vertical distance falls to about 0.10 eV. The other spin's edge lies about 0.04 eV lower.", "HSE06 puts the conduction bottom at zone-boundary point k = (0, 0.5, 0), so the electrons' masses may differ from these.", "HSE06 puts the valence top at zone-boundary point k = (0, 0.5, 0), so the holes' masses may differ from these.", "The gap of these bands, 1.99 eV, is well under HSE06's, 4.15, but HSE06 can overstate the gaps of such compounds, so either may be the nearer.", "The remaining notes are on the crystal's structure and ground state.", "Its volume ends 6% smaller than in the measured structure from which it began. The calculation leaves out thermal and zero-point expansion.", "The magnetic order is undecided, since the lowest states are too close to rank with confidence. The spins lie 7.0 Å or more apart and hardly couple, so they would be paramagnetic at all but the lowest temperatures."], "on_the_method": {"known_error": "We have no test on magnets or on crystals of molecules or on bands as narrow as its electrons' and holes', whose masses depend strongly on the functional, and whose real carriers often hop as small polarons."}}, "run_times": {"this_property": ["r²SCAN+rVV10 single point with band energies, 4 runs (67 atoms, 90 k-points, spin-polarised): from 91 s (bands at 40 k-points) to 4.3 min (bands at 320 k-points) on 16 vCPUs (AMD EPYC), summing to 12 min.", "BoltzTraP2, band interpolation and Boltzmann transport (67 atoms, 8 bands, 55 irreducible k-points): 3 s on 4 vCPUs (AMD EPYC).", "Together these used 3.2 vCPU-hours."]}}